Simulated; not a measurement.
{"formula": "Nd6CdSi2S14", "space_group": "P3", "property": "band gap", "method": {"name": "HSE06, without phonons or spin–orbit coupling", "program": "our DFT code", "known_error": "In our tests on six semiconductors with 4f electrons in the core, HSE06's gap was narrower than the measured one, mostly an edge of absorption, by 0.35 eV on average and by up to 0.6."}, "notes": ["HSE06's band edges were sought on its k-mesh, at points where the ground state's bands lie at or near their edges, and where its own levels pointed to a narrower gap. So a place that symmetry doesn't fix is usually taken from those bands, and is only rough.", "Real 4f levels can lie within the gap, and absorb light below it.", "Coordinates of k are in the reciprocal axes of the conventional cell.", "The remaining notes are on the crystal's structure and ground state.", "Nd is calculated as trivalent, with its 4f electrons held in the core, so their moment and levels are left out. Its PAW file is pslibrary's, regenerated with an added f projector that was set by agreement with VASP."], "structure": {"cell": {"a": 10.256, "c": 5.722}, "sites": [["Nd", "3d", 0.1227, 0.358, 0], ["Nd", "3d", 0.3582, 0.2351, 0.494], ["Cd", "1a", 0, 0, 0.7555], ["Si", "1b", "1/3", "2/3", 0.4131], ["Si", "1c", "2/3", "1/3", 0.9053], ["S", "1b", "1/3", "2/3", 0.779], ["S", "1c", "2/3", "1/3", 0.272], ["S", "3d", 0.0877, 0.255, 0.5162], ["S", "3d", 0.1148, 0.5911, 0.2683], ["S", "3d", 0.2544, 0.1689, 0.0051], ["S", "3d", 0.5236, 0.1145, 0.7628]], "relaxed_in": "r²SCAN", "starting_structure": "a calculated one from the Alexandria database"}, "values": {"band_gap_eV": 2.7, "gap_type": "indirect", "valence_top_at": "M", "conduction_bottom_at": "near k = (0.32, 0.32, 0)", "least_direct_gap_eV": 2.76, "least_direct_gap_at": "M"}, "ground_state": {"method": "r²SCAN", "program": "our DFT code", "energy_above_hull_meV_per_atom": 0, "band_gap_eV": 2.15, "magnetic_order_without_4f_moments": "none"}, "notes_on_the_results": {"notes": ["At their nearest, the two edges' k-points lie 0.19 Å⁻¹ apart."]}, "run_times": {"this_property": ["Our DFT code, HSE06 single point with band energies (23 atoms, 24 k-points, bands at 1 k-point): 4.1 min on 16 vCPUs (Intel Xeon)."]}}